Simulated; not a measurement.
{"material": "amorphous SiO₂/largely crystalline HfO₂ with an oxide layer of Ag, at 10.9×10¹⁴ cations/cm²", "family": "thinner and thicker dipole layers between amorphous silica and largely crystalline hafnia", "design": {"dopant": "Ag", "codopant": null, "share": 50, "cations": 12}, "added_cations_1e14_per_cm2": {"Ag": 10.88}, "method": "Learned potentials made this structure. NEP89 quenched the two films, and PET-MAD relaxed them, and then, with every mass set to 25 u, melted the middle of the stack at 5000 K, held it at 3200 K for 4.5 ps, cooled it to 1400 K in 9 ps and then to 100 K, and relaxed it. r²SCAN at 500 eV (PAW, Γ point, dipole correction) then relaxed it for up to 12 steps, towards 0.12 eV/Å. Atoms tagged 0 stayed where the potentials put them, and those tagged 2 moved as one body. The undoped stacks' and crystalline oxides' values were calculated beforehand in the DFT code, with the same PAW files. A threshold shift is the vacuum step of a blank, which is the same stack with a layer of HfO₂, less this stack's. The blank's layer has as many cations as this one. What HSE06 adds to the blank is taken from a blank with eight. No cell was tested for whether bonds still join the silica to the hafnia.", "check_against_measurements": "At this dose the method failed its check. With La, Al and Y, mean shifts from the blank were 0.37 V off, where predicting no shift gives 0.29, though the three came out in the measured order. From the stack with no layer, which wasn't the check's zero, they were 0.20 V off. The measured values were interpolated or scaled from other doses, and the other elements and quantities are unchecked at this one. No measured shift was compared for Ag.", "limits": "There is no silicon channel, gate metal or fixed charge, and the layer was put at the interface by hand. The potentials have no explicit long-range electrostatics. PET-MAD's energies favour large dipoles more than r²SCAN's do, so it probably exaggerates differences between layers. The slab's free faces can set its gap. The melt's height is fixed by an assumed volume for each oxide, which the added thickness mostly repeats.", "note": "This is one small glass. Its step scatters from glass to glass by 0.6 to 1.2 V, depending on the layer, so only the mean of many is a prediction. A state's shares are as the DFT code divides it among the atoms, and another division would give other shares.", "zero_of_the_shifts": "The blank only adds HfO₂ to HfO₂, which should shift nothing, yet its vacuum step lies 0.41 ± 0.05 V from that of the stack with no layer, for an unknown cause. So the zero of these shifts is unsure by about that much, and those from the blank were mostly more negative than the measured ones.", "threshold_shift_of_all_cells_V": {"mean": -1.134, "standard_error": 0.082, "cells": 111, "mean_from_the_stack_with_no_layer": -0.73}, "r2SCAN": {"vacuum_step_hafnia_less_silica_eV": -1.06, "slab_gap_eV": 1.742, "highest_filled_state_shares": {"O": 0.44, "Si": 0.01, "Hf": 0.01, "Ag": 0.55}, "lowest_empty_state_shares": {"O": 0.39, "Si": 0.03, "Hf": 0.03, "Ag": 0.55}, "threshold_shift_V": -0.392, "largest_force_left_eV_per_angstrom": 0.049, "dopants": {"Ag": {"effective_coordination_number": 2.68, "oxygen_bond_angstrom": 2.229, "share_of_its_oxygens_on_Si": 0.64, "share_of_its_oxygens_on_Hf": 0.41}}, "Si_O_Si_bridges": 43, "oxygens_on_one_Si": 10, "O_O_bonds": 0}, "structure_from_the_learned_potentials": {"cell_angstrom": [10.5, 10.5, 29.0], "elements": "O Si O Si O O Si Si O Si O Si O O O O Si O O O O Si Si O O O Si O O O O O Si O O O O Si O O O O Si O O Si Si Si O O O Si O O Si O O O O O O Si Si O O O O O Si Si Si Si O O O O O Hf O Hf O Hf O O O O Hf O O O Hf O O O Hf Hf O O O O O Hf O O O Hf O O O O O Hf Hf Hf Hf Hf Hf O O Hf O O O O Hf Hf O Hf O O Hf O Hf O O O O Hf Hf Hf O O O O O Ag O Ag Ag Ag Ag Ag O O O Ag O Ag Ag Ag Ag Ag", "tags": "110001111000001110101000011001101010100010010100000011001001111111111100121211121111221212211211111221221222122112122122212212122222111122121211111111111111111111", "positions_angstrom": [[0.789, 3.902, 11.237], [7.056, 3.783, 10.602], [5.775, 4.204, 5.287], [0.482, 7.724, 5.931], [7.397, 4.171, 7.297], [5.887, 3.444, 11.681], [7.894, 10.239, 11.513], [4.116, 8.28, 11.219], [8.619, 3.91, 11.074], [7.151, 4.893, 5.85], [1.87, 5.605, 8.166], [2.647, 4.184, 8.176], [4.549, 8.046, 6.188], [10.038, 4.964, 7.162], [6.94, 2.702, 9.391], [6.691, 5.274, 10.127], [6.321, 6.694, 9.559], [0.224, 9.252, 5.386], [7.666, 7.576, 9.317], [6.677, 8.81, 7.301], [7.313, 1.117, 12.08], [1.114, 0.074, 5.839], [10.056, 5.0, 5.531], [2.691, 8.866, 8.092], [0.391, 0.531, 7.207], [4.983, 3.46, 14.082], [4.966, 2.508, 15.399], [0.072, 7.45, 7.506], [1.223, 1.496, 5.058], [10.15, 5.702, 9.644], [1.418, 1.436, 11.133], [8.544, 4.627, 5.026], [2.478, 9.038, 9.66], [0.797, 4.043, 5.05], [6.005, 8.855, 16.824], [3.434, 2.932, 5.342], [7.232, 10.013, 9.967], [5.918, 7.465, 6.82], [4.088, 4.281, 7.441], [10.306, 6.548, 5.048], [6.883, 0.625, 18.194], [8.363, 1.619, 7.392], [0.286, 5.98, 8.187], [2.764, 3.467, 9.634], [2.669, 10.062, 5.892], [9.97, 4.853, 11.044], [9.507, 0.617, 8.014], [7.537, 9.067, 8.647], [5.611, 6.534, 8.112], [2.092, 7.518, 5.879], [8.942, 9.605, 8.119], [4.738, 3.371, 6.244], [9.577, 10.337, 11.514], [9.93, 1.266, 9.432], [7.131, 2.637, 7.782], [1.788, 3.089, 7.304], [3.274, 2.935, 12.109], [5.706, 2.26, 7.015], [6.842, 6.506, 5.882], [4.149, 5.433, 12.397], [3.818, 9.735, 10.379], [0.242, 0.458, 10.57], [7.352, 1.645, 16.938], [5.392, 7.516, 10.597], [4.764, 3.369, 16.752], [2.71, 7.655, 10.544], [7.509, 9.016, 12.526], [1.058, 9.697, 9.955], [2.059, 2.94, 11.004], [4.572, 3.922, 12.574], [1.808, 2.898, 5.666], [3.081, 8.616, 6.526], [7.594, 8.632, 19.033], [2.027, 9.086, 23.97], [3.878, 1.339, 15.17], [5.527, 9.084, 23.965], [8.736, 0.89, 16.679], [2.045, 9.483, 18.53], [1.644, 8.821, 16.708], [3.778, 2.686, 23.532], [0.291, 5.997, 17.915], [5.571, 4.271, 18.34], [2.064, 2.697, 19.539], [9.008, 5.971, 20.229], [3.78, 4.156, 22.141], [7.279, 4.154, 22.15], [7.382, 1.77, 19.901], [2.036, 6.643, 23.914], [0.669, 6.645, 14.903], [0.277, 4.158, 22.153], [7.277, 2.682, 23.536], [4.081, 5.641, 18.121], [3.862, 8.195, 18.15], [9.027, 6.642, 23.921], [3.718, 6.75, 19.811], [0.365, 1.707, 19.869], [5.422, 2.76, 19.681], [10.484, 2.594, 14.46], [2.101, 8.009, 19.92], [2.031, 3.834, 23.961], [7.281, 1.429, 21.95], [3.681, 1.611, 19.885], [3.786, 6.684, 21.955], [0.27, 1.432, 21.955], [4.856, 6.5, 15.146], [5.53, 5.273, 22.438], [0.275, 9.404, 22.156], [7.28, 6.682, 21.959], [9.143, 2.808, 19.797], [3.776, 9.404, 22.149], [9.025, 3.833, 23.969], [5.154, 7.069, 16.913], [0.429, 6.701, 19.805], [3.779, 7.935, 23.542], [0.205, 7.52, 16.585], [0.277, 7.937, 23.549], [9.027, 5.274, 22.445], [1.991, 0.251, 20.355], [5.529, 1.39, 23.902], [7.278, 7.934, 23.546], [3.776, 1.429, 21.95], [0.424, 0.492, 18.252], [7.28, 9.401, 22.151], [5.529, 6.64, 23.915], [9.008, 9.792, 18.146], [0.276, 2.686, 23.54], [8.917, 0.304, 20.164], [5.528, 0.018, 22.432], [0.279, 6.685, 21.964], [9.025, 9.085, 23.974], [2.026, 0.021, 22.438], [5.525, 3.832, 23.962], [7.174, 6.833, 19.825], [3.766, 0.242, 18.422], [6.692, 6.006, 17.927], [5.416, 7.962, 20.057], [2.026, 1.394, 23.906], [9.026, 0.021, 22.439], [5.508, 9.511, 18.712], [2.03, 5.274, 22.439], [5.597, 0.297, 20.365], [9.024, 1.391, 23.913], [9.064, 8.621, 16.481], [5.601, 5.41, 20.267], [10.072, 5.838, 12.298], [0.302, 1.9, 16.502], [2.036, 5.536, 20.329], [4.129, 10.148, 13.988], [1.954, 6.018, 12.394], [2.002, 1.999, 14.431], [7.432, 9.011, 14.862], [8.767, 7.396, 12.511], [10.454, 8.483, 18.779], [6.446, 1.766, 15.611], [7.352, 3.04, 17.821], [9.558, 4.178, 17.971], [4.169, 8.479, 12.776], [8.763, 1.914, 13.456], [0.285, 4.614, 14.685], [5.095, 0.922, 11.556], [2.782, 6.54, 14.933], [5.984, 6.974, 13.294]]}, "structure_after_r2SCAN": {"cell_angstrom": [10.5, 10.5, 29.0], "elements": "O Si O Si O O Si Si O Si O Si O O O O Si O O O O Si Si O O O Si O O O O O Si O O O O Si O O O O Si O O Si Si Si O O O Si O O Si O O O O O O Si Si O O O O O Si Si Si Si O O O O O Hf O Hf O Hf O O O O Hf O O O Hf O O O Hf Hf O O O O O Hf O O O Hf O O O O O Hf Hf Hf Hf Hf Hf O O Hf O O O O Hf Hf O Hf O O Hf O Hf O O O O Hf Hf Hf O O O O O Ag O Ag Ag Ag Ag Ag O O O Ag O Ag Ag Ag Ag Ag", "tags": "110001111000001110101000011001101010100010010100000011001001111111111100121211121111221212211211111221221222122112122122212212122222111122121211111111111111111111", "positions_angstrom": [[0.767, 3.96, 11.222], [7.036, 3.786, 10.596], [5.775, 4.204, 5.287], [0.482, 7.724, 5.931], [7.397, 4.171, 7.297], [5.854, 3.471, 11.667], [7.903, 10.304, 11.474], [4.153, 8.331, 11.211], [8.604, 3.912, 11.046], [7.151, 4.893, 5.85], [1.87, 5.605, 8.166], [2.647, 4.184, 8.176], [4.549, 8.046, 6.188], [10.038, 4.964, 7.162], [6.918, 2.709, 9.383], [6.685, 5.285, 10.126], [6.328, 6.706, 9.555], [0.224, 9.252, 5.386], [7.679, 7.575, 9.302], [6.677, 8.81, 7.301], [7.35, 1.207, 11.999], [1.114, 0.074, 5.839], [10.056, 5.0, 5.531], [2.691, 8.866, 8.092], [0.391, 0.531, 7.207], [4.887, 3.691, 14.038], [4.909, 2.691, 15.314], [0.072, 7.45, 7.506], [1.223, 1.496, 5.058], [10.128, 5.718, 9.63], [1.4, 1.484, 11.14], [8.544, 4.627, 5.026], [2.507, 9.077, 9.658], [0.797, 4.043, 5.05], [5.946, 9.169, 16.6], [3.434, 2.932, 5.342], [7.234, 10.039, 9.94], [5.918, 7.465, 6.82], [4.088, 4.281, 7.441], [10.306, 6.548, 5.048], [6.872, 0.934, 17.996], [8.363, 1.619, 7.392], [0.286, 5.98, 8.187], [2.747, 3.471, 9.628], [2.669, 10.062, 5.892], [9.93, 4.882, 11.031], [9.507, 0.617, 8.014], [7.537, 9.067, 8.647], [5.611, 6.534, 8.112], [2.092, 7.518, 5.879], [8.942, 9.605, 8.119], [4.738, 3.371, 6.244], [9.582, 10.352, 11.483], [9.939, 1.285, 9.418], [7.131, 2.637, 7.782], [1.788, 3.089, 7.304], [3.246, 3.013, 12.092], [5.706, 2.26, 7.015], [6.842, 6.506, 5.882], [4.127, 5.529, 12.22], [3.853, 9.774, 10.351], [0.252, 0.488, 10.564], [7.356, 1.964, 16.76], [5.419, 7.567, 10.57], [4.676, 3.518, 16.684], [2.732, 7.708, 10.559], [7.483, 9.106, 12.486], [1.091, 9.746, 9.948], [2.029, 2.987, 11.006], [4.526, 4.027, 12.496], [1.808, 2.898, 5.666], [3.081, 8.616, 6.526], [7.556, 8.943, 18.811], [1.995, 9.426, 23.76], [3.894, 1.467, 15.06], [5.495, 9.424, 23.756], [8.757, 1.248, 16.512], [2.021, 9.803, 18.318], [1.616, 9.136, 16.503], [3.746, 3.026, 23.322], [0.284, 6.338, 17.723], [5.543, 4.559, 18.159], [2.038, 3.014, 19.327], [8.978, 6.294, 20.022], [3.748, 4.496, 21.931], [7.248, 4.494, 21.94], [7.365, 2.087, 19.704], [2.004, 6.983, 23.705], [0.634, 6.906, 14.72], [0.245, 4.498, 21.944], [7.245, 3.022, 23.327], [4.065, 5.94, 17.922], [3.838, 8.5, 17.95], [8.995, 6.982, 23.712], [3.681, 7.069, 19.6], [0.339, 2.028, 19.658], [5.401, 3.077, 19.517], [10.53, 2.843, 14.289], [2.08, 8.343, 19.719], [1.999, 4.174, 23.752], [7.249, 1.769, 21.741], [3.652, 1.928, 19.669], [3.754, 7.024, 21.746], [0.238, 1.772, 21.746], [4.803, 6.658, 15.022], [5.498, 5.613, 22.228], [0.243, 9.744, 21.946], [7.248, 7.022, 21.75], [9.116, 3.127, 19.594], [3.744, 9.744, 21.94], [8.993, 4.173, 23.76], [5.136, 7.35, 16.732], [0.402, 7.048, 19.6], [3.747, 8.275, 23.333], [0.177, 7.84, 16.374], [0.245, 8.277, 23.34], [8.995, 5.614, 22.236], [1.968, 0.581, 20.149], [5.497, 1.73, 23.692], [7.246, 8.274, 23.336], [3.744, 1.769, 21.74], [0.41, 0.813, 18.051], [7.248, 9.741, 21.942], [5.497, 6.98, 23.706], [8.985, 10.111, 17.92], [0.244, 3.026, 23.33], [8.888, 0.624, 19.962], [5.496, 0.358, 22.223], [0.248, 7.025, 21.754], [8.993, 9.425, 23.764], [1.994, 0.361, 22.229], [5.493, 4.172, 23.753], [7.147, 7.149, 19.613], [3.74, 0.552, 18.219], [6.676, 6.298, 17.724], [5.391, 8.273, 19.852], [1.994, 1.734, 23.697], [8.994, 0.361, 22.23], [5.48, 9.82, 18.513], [1.998, 5.614, 22.23], [5.563, 0.606, 20.154], [8.992, 1.731, 23.703], [9.037, 8.938, 16.28], [5.579, 5.728, 20.065], [9.981, 5.892, 12.26], [0.301, 2.399, 16.434], [2.006, 5.875, 20.121], [4.209, 10.221, 13.98], [1.901, 6.098, 12.29], [2.002, 2.138, 14.387], [7.159, 9.269, 14.707], [8.704, 7.458, 12.473], [10.428, 8.822, 18.593], [6.431, 2.041, 15.45], [7.32, 3.368, 17.63], [9.488, 4.557, 17.787], [4.234, 8.549, 12.762], [8.798, 2.063, 13.372], [0.288, 4.849, 14.587], [5.129, 0.948, 11.593], [2.74, 6.711, 14.781], [6.016, 6.885, 13.189]]}, "run_times": ["melt and quench of 2 cells with the learned potential PET-MAD, 64 runs (162 atoms): 2,714 to 6,648 s each on 4 vCPUs (AMD EPYC, Intel Xeon).", "r²SCAN relaxation, 126 runs (162 atoms): 126 to 1,139 s each on 16 vCPUs (AMD EPYC, Intel Xeon).", "HSE06 single point, 3 runs (162 atoms): 479 to 527 s each on 16 vCPUs (AMD EPYC)."]}